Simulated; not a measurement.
{"formula": "KNaReH9", "space_group": "Pnma", "property": "infrared spectrum", "method": {"name": "r²SCAN, from the harmonic vibrations at Γ and the Born charges", "program": "dft", "known_error": "In our tests of r²SCAN on 200 measured infrared and Raman lines of 41 crystals, half of the frequencies were within 1.6% and nine in ten within 7%, soft ones worst, but no intensity was compared with a measurement."}, "notes": ["By symmetry, the optical modes are 21Ag + 15B1g + 21B2g + 15B3g, seen in Raman spectra alone; 20B1u + 14B2u + 20B3u, seen in infrared spectra alone; and 15Au, seen in neither.", "Only a few kinds of bond are examined in naming a mode's motion, so it may also stretch others.", "The lines are at their harmonic, transverse frequencies. Stability away from Γ wasn't calculated. Intensities are areas, averaged over directions and for a mole of the formula as it's written. A relative one has the largest as 100, and is null where symmetry forbids the line. Brackets give the direction of the field that is absorbed. Only the main shares of the kinetic energy are given.", "The values leave out spin–orbit coupling.", "The remaining notes are on the crystal's structure and ground state.", "The gap in r²SCAN is typically 20 to 30% too narrow, by our tests.", "With spin–orbit coupling a gap in r²SCAN is usually too narrow, so it needn't be nearer the real one than the gap without."], "structure": {"cell": {"a": 9.122, "b": 5.386, "c": 10.078}, "sites": [["K", "4c", 0.0313, 0.25, 0.1734], ["Na", "4c", 0.1337, 0.25, 0.5748], ["Re", "4c", 0.2698, 0.25, 0.8826], ["H", "4c", 0.088, 0.25, 0.8667], ["H", "4c", 0.3383, 0.25, 0.0372], ["H", "4c", 0.3752, 0.25, 0.7484], ["H", "8d", 0.0973, 0.5299, 0.394], ["H", "8d", 0.1909, 0.0212, 0.9737], ["H", "8d", 0.2172, 0.0283, 0.7732]], "relaxed_in": "r²SCAN", "starting_structure": "a calculated one from the Materials Project"}, "values": {"infrared_active_lines": 54, "strongest_line_cm-1": 1877, "its_intensity_km_per_mol": 1164, "total_intensity_km_per_mol": 4206, "highest_polar_longitudinal_frequency_cm-1": 2095, "lines": [{"frequency_cm-1": 48, "symmetry": "Ag", "relative_intensity": null, "raman_active": true, "kinetic_energy": "Re 80%", "motion": "shifts ReH₉ groups"}, {"frequency_cm-1": 57, "symmetry": "Au", "relative_intensity": null, "raman_active": false, "kinetic_energy": "Re 91%", "motion": "shifts ReH₉ groups"}, {"frequency_cm-1": 57, "symmetry": "B3g", "relative_intensity": null, "raman_active": true, "kinetic_energy": "Re 93%", "motion": "shifts ReH₉ groups"}, {"frequency_cm-1": 58, "symmetry": "B1g", "relative_intensity": null, "raman_active": true, "kinetic_energy": "Re 84%", "motion": "shifts ReH₉ groups"}, {"frequency_cm-1": 62, "symmetry": "B1u (∥ c)", "relative_intensity": 0, "raman_active": false, "kinetic_energy": "Re 75%", "motion": "shifts ReH₉ groups"}, {"frequency_cm-1": 63, "symmetry": "Ag", "relative_intensity": null, "raman_active": true, "kinetic_energy": "Re 73%, K 20%", "motion": "shifts ReH₉ groups"}, {"frequency_cm-1": 77, "symmetry": "B2g", "relative_intensity": null, "raman_active": true, "kinetic_energy": "Re 77%, K 16%", "motion": "shifts ReH₉ groups"}, {"frequency_cm-1": 81, "symmetry": "B3u (∥ a)", "relative_intensity": 0, "raman_active": false, "kinetic_energy": "Re 85%", "motion": "shifts ReH₉ groups"}, {"frequency_cm-1": 86, "symmetry": "B3u (∥ a)", "relative_intensity": 0, "raman_active": false, "kinetic_energy": "K 87%"}, {"frequency_cm-1": 93, "symmetry": "B2g", "relative_intensity": null, "raman_active": true, "kinetic_energy": "Re 93%", "motion": "shifts ReH₉ groups"}, {"frequency_cm-1": 99, "symmetry": "Ag", "relative_intensity": null, "raman_active": true, "kinetic_energy": "K 72%, Re 20%"}, {"frequency_cm-1": 100, "symmetry": "Au", "relative_intensity": null, "raman_active": false, "kinetic_energy": "K 97%"}, {"frequency_cm-1": 103, "symmetry": "B1u (∥ c)", "relative_intensity": 2, "raman_active": false, "kinetic_energy": "K 69%, Na 19%"}, {"frequency_cm-1": 104, "symmetry": "B2g", "relative_intensity": null, "raman_active": true, "kinetic_energy": "K 68%, Re 15%"}, {"frequency_cm-1": 105, "symmetry": "B3g", "relative_intensity": null, "raman_active": true, "kinetic_energy": "K 92%"}, {"frequency_cm-1": 105, "symmetry": "B1g", "relative_intensity": null, "raman_active": true, "kinetic_energy": "K 78%"}, {"frequency_cm-1": 105, "symmetry": "Ag", "relative_intensity": null, "raman_active": true, "kinetic_energy": "K 65%, Na 23%"}, {"frequency_cm-1": 106, "symmetry": "B3u (∥ a)", "relative_intensity": 4, "raman_active": false, "kinetic_energy": "K 73%, Re 17%"}, {"frequency_cm-1": 111, "symmetry": "B2u (∥ b)", "relative_intensity": 6, "raman_active": false, "kinetic_energy": "K 84%, Re 16%"}, {"frequency_cm-1": 113, "symmetry": "B1u (∥ c)", "relative_intensity": 4, "raman_active": false, "kinetic_energy": "K 55%, Re 26%, Na 16%"}, {"frequency_cm-1": 120, "symmetry": "B2g", "relative_intensity": null, "raman_active": true, "kinetic_energy": "K 88%"}, {"frequency_cm-1": 126, "symmetry": "B3u (∥ a)", "relative_intensity": 6, "raman_active": false, "kinetic_energy": "Na 84%"}, {"frequency_cm-1": 127, "symmetry": "Au", "relative_intensity": null, "raman_active": false, "kinetic_energy": "Na 92%"}, {"frequency_cm-1": 131, "symmetry": "B2g", "relative_intensity": null, "raman_active": true, "kinetic_energy": "Na 94%"}, {"frequency_cm-1": 131, "symmetry": "B2u (∥ b)", "relative_intensity": 5, "raman_active": false, "kinetic_energy": "Na 89%"}, {"frequency_cm-1": 132, "symmetry": "B3g", "relative_intensity": null, "raman_active": true, "kinetic_energy": "Na 86%"}, {"frequency_cm-1": 139, "symmetry": "Ag", "relative_intensity": null, "raman_active": true, "kinetic_energy": "Na 80%"}, {"frequency_cm-1": 141, "symmetry": "B1u (∥ c)", "relative_intensity": 3, "raman_active": false, "kinetic_energy": "Na 68%, K 25%"}, {"frequency_cm-1": 142, "symmetry": "Ag", "relative_intensity": null, "raman_active": true, "kinetic_energy": "Na 78%, K 19%"}, {"frequency_cm-1": 142, "symmetry": "B1g", "relative_intensity": null, "raman_active": true, "kinetic_energy": "Na 89%"}, {"frequency_cm-1": 155, "symmetry": "B1u (∥ c)", "relative_intensity": 2, "raman_active": false, "kinetic_energy": "Na 69%, K 24%"}, {"frequency_cm-1": 166, "symmetry": "B2g", "relative_intensity": null, "raman_active": true, "kinetic_energy": "Na 74%, K 23%"}, {"frequency_cm-1": 171, "symmetry": "B3u (∥ a)", "relative_intensity": 0, "raman_active": false, "kinetic_energy": "Na 81%"}, {"frequency_cm-1": 254, "symmetry": "B2g", "relative_intensity": null, "raman_active": true, "kinetic_energy": "H 95%", "motion": "turns ReH₉ groups"}, {"frequency_cm-1": 256, "symmetry": "B1u (∥ c)", "relative_intensity": 0, "raman_active": false, "kinetic_energy": "H 94%", "motion": "turns ReH₉ groups"}, {"frequency_cm-1": 265, "symmetry": "B3u (∥ a)", "relative_intensity": 0, "raman_active": false, "kinetic_energy": "H 95%", "motion": "turns ReH₉ groups"}, {"frequency_cm-1": 266, "symmetry": "Ag", "relative_intensity": null, "raman_active": true, "kinetic_energy": "H 94%", "motion": "turns ReH₉ groups"}, {"frequency_cm-1": 303, "symmetry": "B2u (∥ b)", "relative_intensity": 0, "raman_active": false, "kinetic_energy": "H 99%", "motion": "turns ReH₉ groups"}, {"frequency_cm-1": 304, "symmetry": "Au", "relative_intensity": null, "raman_active": false, "kinetic_energy": "H 99%", "motion": "turns ReH₉ groups"}, {"frequency_cm-1": 305, "symmetry": "B1g", "relative_intensity": null, "raman_active": true, "kinetic_energy": "H 100%", "motion": "turns ReH₉ groups"}, {"frequency_cm-1": 311, "symmetry": "B3g", "relative_intensity": null, "raman_active": true, "kinetic_energy": "H 95%", "motion": "turns ReH₉ groups"}, {"frequency_cm-1": 350, "symmetry": "B1g", "relative_intensity": null, "raman_active": true, "kinetic_energy": "H 99%", "motion": "turns ReH₉ groups"}, {"frequency_cm-1": 350, "symmetry": "B3g", "relative_intensity": null, "raman_active": true, "kinetic_energy": "H 100%", "motion": "turns ReH₉ groups"}, {"frequency_cm-1": 351, "symmetry": "B2u (∥ b)", "relative_intensity": 0, "raman_active": false, "kinetic_energy": "H 99%", "motion": "turns ReH₉ groups"}, {"frequency_cm-1": 352, "symmetry": "Au", "relative_intensity": null, "raman_active": false, "kinetic_energy": "H 99%", "motion": "turns ReH₉ groups"}, {"frequency_cm-1": 376, "symmetry": "B2g", "relative_intensity": null, "raman_active": true, "kinetic_energy": "H 98%", "motion": "bends ReH₉ groups"}, {"frequency_cm-1": 377, "symmetry": "B3u (∥ a)", "relative_intensity": 0, "raman_active": false, "kinetic_energy": "H 97%", "motion": "bends ReH₉ groups"}, {"frequency_cm-1": 377, "symmetry": "Ag", "relative_intensity": null, "raman_active": true, "kinetic_energy": "H 99%", "motion": "bends ReH₉ groups"}, {"frequency_cm-1": 383, "symmetry": "B1u (∥ c)", "relative_intensity": 2, "raman_active": false, "kinetic_energy": "H 98%", "motion": "bends ReH₉ groups"}, {"frequency_cm-1": 499, "symmetry": "Ag", "relative_intensity": null, "raman_active": true, "kinetic_energy": "H 100%", "motion": "bends ReH₉ groups"}, {"frequency_cm-1": 503, "symmetry": "B3u (∥ a)", "relative_intensity": 3, "raman_active": false, "kinetic_energy": "H 99%", "motion": "bends ReH₉ groups"}, {"frequency_cm-1": 509, "symmetry": "B2g", "relative_intensity": null, "raman_active": true, "kinetic_energy": "H 99%", "motion": "bends ReH₉ groups"}, {"frequency_cm-1": 513, "symmetry": "B1u (∥ c)", "relative_intensity": 0, "raman_active": false, "kinetic_energy": "H 99%", "motion": "bends ReH₉ groups"}, {"frequency_cm-1": 765, "symmetry": "Au", "relative_intensity": null, "raman_active": false, "kinetic_energy": "H 98%", "motion": "bends ReH₉ groups"}, {"frequency_cm-1": 766, "symmetry": "B3g", "relative_intensity": null, "raman_active": true, "kinetic_energy": "H 98%", "motion": "bends ReH₉ groups"}, {"frequency_cm-1": 768, "symmetry": "B2u (∥ b)", "relative_intensity": 31, "raman_active": false, "kinetic_energy": "H 98%", "motion": "bends ReH₉ groups"}, {"frequency_cm-1": 774, "symmetry": "B1g", "relative_intensity": null, "raman_active": true, "kinetic_energy": "H 98%", "motion": "bends ReH₉ groups"}, {"frequency_cm-1": 778, "symmetry": "B1u (∥ c)", "relative_intensity": 20, "raman_active": false, "kinetic_energy": "H 98%", "motion": "bends ReH₉ groups"}, {"frequency_cm-1": 784, "symmetry": "B3u (∥ a)", "relative_intensity": 22, "raman_active": false, "kinetic_energy": "H 98%", "motion": "bends ReH₉ groups"}, {"frequency_cm-1": 785, "symmetry": "Ag", "relative_intensity": null, "raman_active": true, "kinetic_energy": "H 98%", "motion": "bends ReH₉ groups"}, {"frequency_cm-1": 790, "symmetry": "Ag", "relative_intensity": null, "raman_active": true, "kinetic_energy": "H 98%", "motion": "bends ReH₉ groups"}, {"frequency_cm-1": 801, "symmetry": "B2g", "relative_intensity": null, "raman_active": true, "kinetic_energy": "H 98%", "motion": "bends ReH₉ groups"}, {"frequency_cm-1": 803, "symmetry": "B1u (∥ c)", "relative_intensity": 2, "raman_active": false, "kinetic_energy": "H 98%", "motion": "bends ReH₉ groups"}, {"frequency_cm-1": 803, "symmetry": "B3u (∥ a)", "relative_intensity": 0, "raman_active": false, "kinetic_energy": "H 98%", "motion": "bends ReH₉ groups"}, {"frequency_cm-1": 814, "symmetry": "B2g", "relative_intensity": null, "raman_active": true, "kinetic_energy": "H 98%", "motion": "bends ReH₉ groups"}, {"frequency_cm-1": 829, "symmetry": "Au", "relative_intensity": null, "raman_active": false, "kinetic_energy": "H 100%", "motion": "bends ReH₉ groups"}, {"frequency_cm-1": 833, "symmetry": "B2u (∥ b)", "relative_intensity": 0, "raman_active": false, "kinetic_energy": "H 100%", "motion": "bends ReH₉ groups"}, {"frequency_cm-1": 833, "symmetry": "B1g", "relative_intensity": null, "raman_active": true, "kinetic_energy": "H 100%", "motion": "bends ReH₉ groups"}, {"frequency_cm-1": 835, "symmetry": "B3g", "relative_intensity": null, "raman_active": true, "kinetic_energy": "H 100%", "motion": "bends ReH₉ groups"}, {"frequency_cm-1": 849, "symmetry": "B2u (∥ b)", "relative_intensity": 0, "raman_active": false, "kinetic_energy": "H 100%", "motion": "bends ReH₉ groups"}, {"frequency_cm-1": 849, "symmetry": "Au", "relative_intensity": null, "raman_active": false, "kinetic_energy": "H 100%", "motion": "bends ReH₉ groups"}, {"frequency_cm-1": 850, "symmetry": "B3g", "relative_intensity": null, "raman_active": true, "kinetic_energy": "H 100%", "motion": "bends ReH₉ groups"}, {"frequency_cm-1": 851, "symmetry": "B1g", "relative_intensity": null, "raman_active": true, "kinetic_energy": "H 100%", "motion": "bends ReH₉ groups"}, {"frequency_cm-1": 882, "symmetry": "B2u (∥ b)", "relative_intensity": 0, "raman_active": false, "kinetic_energy": "H 100%", "motion": "bends ReH₉ groups"}, {"frequency_cm-1": 883, "symmetry": "B3g", "relative_intensity": null, "raman_active": true, "kinetic_energy": "H 100%", "motion": "bends ReH₉ groups"}, {"frequency_cm-1": 883, "symmetry": "B1g", "relative_intensity": null, "raman_active": true, "kinetic_energy": "H 100%", "motion": "bends ReH₉ groups"}, {"frequency_cm-1": 883, "symmetry": "Au", "relative_intensity": null, "raman_active": false, "kinetic_energy": "H 100%", "motion": "bends ReH₉ groups"}, {"frequency_cm-1": 959, "symmetry": "Au", "relative_intensity": null, "raman_active": false, "kinetic_energy": "H 100%", "motion": "bends ReH₉ groups"}, {"frequency_cm-1": 960, "symmetry": "B3g", "relative_intensity": null, "raman_active": true, "kinetic_energy": "H 100%", "motion": "bends ReH₉ groups"}, {"frequency_cm-1": 960, "symmetry": "B2u (∥ b)", "relative_intensity": 0, "raman_active": false, "kinetic_energy": "H 100%", "motion": "bends ReH₉ groups"}, {"frequency_cm-1": 962, "symmetry": "B1g", "relative_intensity": null, "raman_active": true, "kinetic_energy": "H 100%", "motion": "bends ReH₉ groups"}, {"frequency_cm-1": 971, "symmetry": "B1u (∥ c)", "relative_intensity": 0, "raman_active": false, "kinetic_energy": "H 100%", "motion": "bends ReH₉ groups"}, {"frequency_cm-1": 974, "symmetry": "B2g", "relative_intensity": null, "raman_active": true, "kinetic_energy": "H 100%", "motion": "bends ReH₉ groups"}, {"frequency_cm-1": 976, "symmetry": "B3u (∥ a)", "relative_intensity": 0, "raman_active": false, "kinetic_energy": "H 100%", "motion": "bends ReH₉ groups"}, {"frequency_cm-1": 977, "symmetry": "Ag", "relative_intensity": null, "raman_active": true, "kinetic_energy": "H 100%", "motion": "bends ReH₉ groups"}, {"frequency_cm-1": 1026, "symmetry": "B3u (∥ a)", "relative_intensity": 0, "raman_active": false, "kinetic_energy": "H 100%", "motion": "bends ReH₉ groups"}, {"frequency_cm-1": 1029, "symmetry": "B2g", "relative_intensity": null, "raman_active": true, "kinetic_energy": "H 100%", "motion": "bends ReH₉ groups"}, {"frequency_cm-1": 1029, "symmetry": "B1u (∥ c)", "relative_intensity": 0, "raman_active": false, "kinetic_energy": "H 100%", "motion": "bends ReH₉ groups"}, {"frequency_cm-1": 1030, "symmetry": "Ag", "relative_intensity": null, "raman_active": true, "kinetic_energy": "H 100%", "motion": "bends ReH₉ groups"}, {"frequency_cm-1": 1033, "symmetry": "B3u (∥ a)", "relative_intensity": 0, "raman_active": false, "kinetic_energy": "H 100%", "motion": "bends ReH₉ groups"}, {"frequency_cm-1": 1035, "symmetry": "Ag", "relative_intensity": null, "raman_active": true, "kinetic_energy": "H 100%", "motion": "bends ReH₉ groups"}, {"frequency_cm-1": 1035, "symmetry": "B1u (∥ c)", "relative_intensity": 0, "raman_active": false, "kinetic_energy": "H 100%", "motion": "bends ReH₉ groups"}, {"frequency_cm-1": 1036, "symmetry": "B2g", "relative_intensity": null, "raman_active": true, "kinetic_energy": "H 100%", "motion": "bends ReH₉ groups"}, {"frequency_cm-1": 1050, "symmetry": "B3u (∥ a)", "relative_intensity": 0, "raman_active": false, "kinetic_energy": "H 100%", "motion": "bends ReH₉ groups"}, {"frequency_cm-1": 1051, "symmetry": "Ag", "relative_intensity": null, "raman_active": true, "kinetic_energy": "H 100%", "motion": "bends ReH₉ groups"}, {"frequency_cm-1": 1052, "symmetry": "B2g", "relative_intensity": null, "raman_active": true, "kinetic_energy": "H 100%", "motion": "bends ReH₉ groups"}, {"frequency_cm-1": 1052, "symmetry": "B1u (∥ c)", "relative_intensity": 0, "raman_active": false, "kinetic_energy": "H 100%", "motion": "bends ReH₉ groups"}, {"frequency_cm-1": 1059, "symmetry": "B2u (∥ b)", "relative_intensity": 0, "raman_active": false, "kinetic_energy": "H 100%", "motion": "bends ReH₉ groups"}, {"frequency_cm-1": 1060, "symmetry": "Au", "relative_intensity": null, "raman_active": false, "kinetic_energy": "H 100%", "motion": "bends ReH₉ groups"}, {"frequency_cm-1": 1060, "symmetry": "B3g", "relative_intensity": null, "raman_active": true, "kinetic_energy": "H 100%", "motion": "bends ReH₉ groups"}, {"frequency_cm-1": 1060, "symmetry": "B1g", "relative_intensity": null, "raman_active": true, "kinetic_energy": "H 100%", "motion": "bends ReH₉ groups"}, {"frequency_cm-1": 1066, "symmetry": "B2u (∥ b)", "relative_intensity": 0, "raman_active": false, "kinetic_energy": "H 100%", "motion": "bends ReH₉ groups"}, {"frequency_cm-1": 1067, "symmetry": "B1g", "relative_intensity": null, "raman_active": true, "kinetic_energy": "H 100%", "motion": "bends ReH₉ groups"}, {"frequency_cm-1": 1068, "symmetry": "Au", "relative_intensity": null, "raman_active": false, "kinetic_energy": "H 100%", "motion": "bends ReH₉ groups"}, {"frequency_cm-1": 1070, "symmetry": "B3g", "relative_intensity": null, "raman_active": true, "kinetic_energy": "H 100%", "motion": "bends ReH₉ groups"}, {"frequency_cm-1": 1877, "symmetry": "B2u (∥ b)", "relative_intensity": 100, "raman_active": false, "kinetic_energy": "H 98%", "motion": "stretches Re–H antisymmetrically"}, {"frequency_cm-1": 1880, "symmetry": "Au", "relative_intensity": null, "raman_active": false, "kinetic_energy": "H 98%", "motion": "stretches Re–H antisymmetrically"}, {"frequency_cm-1": 1884, "symmetry": "B3g", "relative_intensity": null, "raman_active": true, "kinetic_energy": "H 98%", "motion": "stretches Re–H antisymmetrically"}, {"frequency_cm-1": 1895, "symmetry": "B1g", "relative_intensity": null, "raman_active": true, "kinetic_energy": "H 98%", "motion": "stretches Re–H antisymmetrically"}, {"frequency_cm-1": 1898, "symmetry": "B3u (∥ a)", "relative_intensity": 66, "raman_active": false, "kinetic_energy": "H 98%", "motion": "stretches Re–H antisymmetrically"}, {"frequency_cm-1": 1903, "symmetry": "B1u (∥ c)", "relative_intensity": 19, "raman_active": false, "kinetic_energy": "H 99%", "motion": "stretches Re–H antisymmetrically"}, {"frequency_cm-1": 1906, "symmetry": "Ag", "relative_intensity": null, "raman_active": true, "kinetic_energy": "H 98%", "motion": "stretches Re–H antisymmetrically"}, {"frequency_cm-1": 1910, "symmetry": "B1u (∥ c)", "relative_intensity": 50, "raman_active": false, "kinetic_energy": "H 98%", "motion": "stretches Re–H antisymmetrically"}, {"frequency_cm-1": 1923, "symmetry": "B2g", "relative_intensity": null, "raman_active": true, "kinetic_energy": "H 99%", "motion": "stretches Re–H antisymmetrically"}, {"frequency_cm-1": 1923, "symmetry": "Ag", "relative_intensity": null, "raman_active": true, "kinetic_energy": "H 98%", "motion": "stretches Re–H antisymmetrically"}, {"frequency_cm-1": 1936, "symmetry": "B3u (∥ a)", "relative_intensity": 0, "raman_active": false, "kinetic_energy": "H 99%", "motion": "stretches Re–H antisymmetrically"}, {"frequency_cm-1": 1946, "symmetry": "B2g", "relative_intensity": null, "raman_active": true, "kinetic_energy": "H 99%", "motion": "stretches Re–H antisymmetrically"}, {"frequency_cm-1": 1947, "symmetry": "B2u (∥ b)", "relative_intensity": 0, "raman_active": false, "kinetic_energy": "H 100%", "motion": "stretches Re–H antisymmetrically"}, {"frequency_cm-1": 1951, "symmetry": "Au", "relative_intensity": null, "raman_active": false, "kinetic_energy": "H 100%", "motion": "stretches Re–H antisymmetrically"}, {"frequency_cm-1": 1957, "symmetry": "B1g", "relative_intensity": null, "raman_active": true, "kinetic_energy": "H 100%", "motion": "stretches Re–H antisymmetrically"}, {"frequency_cm-1": 1958, "symmetry": "Au", "relative_intensity": null, "raman_active": false, "kinetic_energy": "H 100%", "motion": "stretches Re–H antisymmetrically"}, {"frequency_cm-1": 1961, "symmetry": "B3g", "relative_intensity": null, "raman_active": true, "kinetic_energy": "H 100%", "motion": "stretches Re–H antisymmetrically"}, {"frequency_cm-1": 1962, "symmetry": "B2u (∥ b)", "relative_intensity": 0, "raman_active": false, "kinetic_energy": "H 100%", "motion": "stretches Re–H antisymmetrically"}, {"frequency_cm-1": 1962, "symmetry": "B1g", "relative_intensity": null, "raman_active": true, "kinetic_energy": "H 100%", "motion": "stretches Re–H antisymmetrically"}, {"frequency_cm-1": 1963, "symmetry": "B3g", "relative_intensity": null, "raman_active": true, "kinetic_energy": "H 100%", "motion": "stretches Re–H antisymmetrically"}, {"frequency_cm-1": 1973, "symmetry": "Ag", "relative_intensity": null, "raman_active": true, "kinetic_energy": "H 100%", "motion": "stretches Re–H antisymmetrically"}, {"frequency_cm-1": 1974, "symmetry": "B2g", "relative_intensity": null, "raman_active": true, "kinetic_energy": "H 100%", "motion": "stretches Re–H antisymmetrically"}, {"frequency_cm-1": 1979, "symmetry": "B1u (∥ c)", "relative_intensity": 0, "raman_active": false, "kinetic_energy": "H 100%", "motion": "stretches Re–H antisymmetrically"}, {"frequency_cm-1": 1984, "symmetry": "B3u (∥ a)", "relative_intensity": 0, "raman_active": false, "kinetic_energy": "H 100%", "motion": "stretches Re–H antisymmetrically"}, {"frequency_cm-1": 2019, "symmetry": "B2g", "relative_intensity": null, "raman_active": true, "kinetic_energy": "H 100%", "motion": "stretches Re–H antisymmetrically"}, {"frequency_cm-1": 2022, "symmetry": "B1u (∥ c)", "relative_intensity": 2, "raman_active": false, "kinetic_energy": "H 100%", "motion": "stretches Re–H antisymmetrically"}, {"frequency_cm-1": 2027, "symmetry": "B3u (∥ a)", "relative_intensity": 1, "raman_active": false, "kinetic_energy": "H 100%", "motion": "stretches Re–H"}, {"frequency_cm-1": 2031, "symmetry": "Ag", "relative_intensity": null, "raman_active": true, "kinetic_energy": "H 100%", "motion": "stretches Re–H"}, {"frequency_cm-1": 2055, "symmetry": "B3u (∥ a)", "relative_intensity": 5, "raman_active": false, "kinetic_energy": "H 99%", "motion": "stretches Re–H antisymmetrically"}, {"frequency_cm-1": 2056, "symmetry": "Ag", "relative_intensity": null, "raman_active": true, "kinetic_energy": "H 99%", "motion": "stretches Re–H antisymmetrically"}, {"frequency_cm-1": 2071, "symmetry": "B2g", "relative_intensity": null, "raman_active": true, "kinetic_energy": "H 99%", "motion": "stretches Re–H antisymmetrically"}, {"frequency_cm-1": 2071, "symmetry": "B1u (∥ c)", "relative_intensity": 0, "raman_active": false, "kinetic_energy": "H 99%", "motion": "stretches Re–H antisymmetrically"}, {"frequency_cm-1": 2091, "symmetry": "B1u (∥ c)", "relative_intensity": 0, "raman_active": false, "kinetic_energy": "H 100%", "motion": "stretches Re–H"}, {"frequency_cm-1": 2092, "symmetry": "B2g", "relative_intensity": null, "raman_active": true, "kinetic_energy": "H 100%", "motion": "stretches Re–H"}, {"frequency_cm-1": 2095, "symmetry": "B3u (∥ a)", "relative_intensity": 0, "raman_active": false, "kinetic_energy": "H 100%", "motion": "stretches Re–H"}, {"frequency_cm-1": 2095, "symmetry": "Ag", "relative_intensity": null, "raman_active": true, "kinetic_energy": "H 100%", "motion": "stretches Re–H"}]}, "ground_state": {"method": "r²SCAN", "program": "dft", "energy_above_hull_meV_per_atom": 0, "magnetic_order": "none"}, "notes_on_the_results": {"notes": ["The Born charges, as means over directions and each element's atoms, are 1.19 for K, 1.08 for Na, −1.39 for Re and −0.10 for H. A line's dipole needn't follow from the mean Born charges, since their principal values run from −0.71 to 0.24 for H."]}, "run_times": {"this_property": ["r²SCAN DFPT Γ-point phonons, permittivity and Born charges with their ground state (48 atoms, 24 k-points, further k-points of its own for the field's response): 81 s on 16 vCPUs (AMD EPYC)."]}}